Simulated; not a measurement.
{"material": "amorphous Hf₇₆Sc₁₄Si₁₀ oxide", "family": "amorphous high-κ oxides", "design": {"base": "Hf", "second": "Sc", "second_percent": 14, "third": "Si", "third_percent": 10, "fourth": null, "fourth_percent": 0, "nitrogen": 0}, "nominal_atomic_percent": {"Hf": 25.94, "O": 65.87, "Sc": 4.78, "Si": 3.41}, "method": "One cell of this glass, which learned potentials quenched from the melt and DFT then relaxed. One cell's values scatter about the glass's. Springs kept the hot anions from pairing. So fast a quench leaves more disorder than a real glass has, and the composition may really crystallise or unmix. VASP then calculated the cells in r²SCAN+rVV10 at one k-point, without spin. A cell counts as relaxed if no force is over 0.15 eV/Å. A learned potential proposes how the ions follow a strain or a field, and directions in which it slides are pinned. That can leave one cell's modulus a fifth too high. The moduli are Voigt's averages, an upper bound. Neighbours are counted within 1.32 times the cation's usual distance to its three nearest anions, and their means are over the cations. The mean bond length averages each kind of bond's median. The formation energy is from the elements' crystals and molecules, whose runs had their own cutoff and k-meshes, with no correction. The electrons' responses are plain r²SCAN's. The spectrum is of independent electrons on a finer mesh, with the empty bands raised by HSE06's shift. Tauc's line is fitted where α is 30,000 to 200,000 per cm, and no gap is given where it ends well below the cells' lowest transitions. The index is at 633 nm, from ε∞ in a finite field, with that spectrum's dispersion.", "check_against_measurements": {"summary": "Against measurements on dense films and bulk glasses of oxides and oxynitrides, this method's mean error, and its root-mean-square error in a change, were: density 1% low and 5% (45 cases); Young's modulus 18% low and 21% (29 cases); index 1% high and 3% (34 cases); dielectric constant κ 3% low and 37% (76 cases); Tauc gap 13% low and 23% (31 cases, and 1 with no value). Over amorphous materials of all sorts, they were 1% high and 2% for 50 bond lengths, and 1% high and 13% for 53 coordination numbers. No formation energy or thermal conductivity was compared.", "properties": {"density": {"bar": "met", "least_change_taken_as_resolved": "12%"}, "Young's modulus": {"bar": "missed, with an error in a change of 21% (23% among films), against a bar of 11% and 64% for predicting no change", "least_change_taken_as_resolved": "26%"}, "refractive index": {"bar": "missed, with an error in a change of 4.1% among films, against a bar of 3.5% and 19% for predicting no change", "least_change_taken_as_resolved": "7%"}, "dielectric constant κ": {"bar": "missed, with an error in a change of 37% (45% among films), against a bar of 15% and 90% for predicting no change", "least_change_taken_as_resolved": "57%"}, "Tauc gap": {"bar": "missed, with an error in a change of 23%, against a bar of 9% and 39% for predicting no change", "least_change_taken_as_resolved": "26%"}, "mean bond length": {"bar": "missed, with an error in a change of 2.7% among films, against a bar of 2% and 22% for predicting no change", "least_change_taken_as_resolved": "4%"}, "mean coordination number": {"bar": "missed, with an error in a change of 13% (15% among films), against a bar of 10% and 69% for predicting no change", "least_change_taken_as_resolved": "17%"}}}, "atoms_in_the_cell": {"Hf": 26, "O": 64, "Sc": 4, "Si": 3}, "density_g_per_cm3": 8.346, "youngs_modulus_gpa": 149.677, "mean_coordination": 6.212, "mean_bond_length_angstrom": 2.077, "formation_energy_ev_per_atom": -3.681, "bulk_modulus_gpa": 144.434, "shear_modulus_gpa": 56.385, "failures": [], "structure_from_the_learned_potential": {"cubic_cell_side_angstrom": 10.613, "positions_angstrom": {"Hf": [[1.95, 9.763, 1.051], [5.401, 3.002, 8.229], [10.404, 7.869, 10.18], [10.154, 1.854, 8.225], [5.162, 6.628, 9.443], [1.796, 7.228, 4.293], [7.761, 9.097, 8.177], [1.316, 4.002, 5.332], [7.846, 0.925, 10.295], [6.968, 0.717, 2.888], [7.552, 8.382, 1.469], [2.353, 2.269, 10.551], [10.043, 1.514, 4.978], [10.214, 4.498, 10.263], [10.193, 9.418, 3.284], [4.883, 9.72, 10.4], [4.585, 7.043, 2.223], [3.327, 7.872, 7.087], [5.411, 3.649, 0.699], [7.946, 5.377, 8.102], [4.098, 2.53, 3.485], [7.473, 3.331, 5.545], [4.632, 5.115, 5.547], [3.442, 10.178, 4.17], [9.112, 6.167, 4.559], [5.982, 8.156, 4.94]], "O": [[4.338, 1.305, 7.905], [3.552, 3.499, 1.706], [9.312, 6.198, 9.416], [1.73, 9.265, 3.326], [2.618, 6.439, 2.619], [1.552, 2.004, 8.77], [0.523, 5.58, 4.471], [5.903, 7.737, 0.358], [0.046, 3.11, 3.96], [0.579, 6.207, 0.447], [7.998, 1.692, 4.328], [1.13, 0.965, 0.944], [3.204, 6.265, 8.484], [2.827, 6.237, 5.756], [3.368, 0.369, 10.515], [6.558, 2.009, 6.856], [6.989, 7.203, 8.446], [8.223, 9.61, 2.95], [4.197, 5.791, 0.501], [8.79, 0.392, 8.519], [5.257, 6.11, 3.993], [6.451, 10.274, 9.189], [8.38, 1.356, 1.595], [5.579, 3.384, 4.672], [1.898, 4.388, 9.66], [8.526, 8.843, 10.305], [10.576, 8.848, 1.391], [8.694, 5.081, 6.217], [4.348, 8.467, 8.861], [7.766, 7.429, 5.138], [8.081, 4.574, 3.711], [9.745, 8.499, 7.763], [3.855, 8.19, 4.211], [5.786, 2.268, 2.217], [6.289, 4.546, 6.859], [8.491, 6.658, 2.296], [1.481, 8.822, 9.948], [6.582, 2.393, 9.994], [3.59, 9.79, 6.392], [3.707, 4.014, 7.389], [1.036, 2.09, 6.155], [9.198, 3.844, 8.613], [6.436, 5.143, 1.641], [8.936, 4.243, 1.2], [5.068, 7.068, 6.48], [6.647, 9.432, 6.537], [6.49, 10.294, 1.073], [0.965, 3.555, 1.051], [9.104, 2.399, 6.52], [3.596, 1.357, 5.214], [6.13, 8.16, 2.866], [10.528, 0.729, 3.188], [1.175, 4.704, 7.24], [6.181, 4.83, 9.359], [4.138, 3.068, 9.874], [9.724, 2.115, 10.218], [10.386, 7.735, 4.24], [5.579, 10.365, 4.301], [1.388, 8.29, 6.312], [3.753, 8.762, 1.322], [0.781, 10.563, 7.602], [3.385, 0.805, 2.662], [10.112, 10.039, 5.454], [3.091, 4.008, 4.477]], "Sc": [[2.514, 1.023, 7.14], [10.267, 2.171, 1.796], [5.417, 0.438, 6.423], [2.253, 5.198, 1.071]], "Si": [[2.473, 4.803, 8.181], [7.952, 5.097, 2.159], [0.176, 9.309, 6.786]]}}, "structure_relaxed_by_dft": {"cubic_cell_side_angstrom": 10.566, "positions_angstrom": {"Hf": [[1.981, 9.728, 1.116], [5.417, 3.0, 8.186], [10.385, 7.854, 10.154], [10.114, 1.859, 8.2], [5.136, 6.611, 9.253], [1.81, 7.186, 4.261], [7.743, 9.062, 8.135], [1.308, 4.042, 5.3], [7.831, 0.905, 10.254], [6.923, 0.697, 2.887], [7.498, 8.375, 1.44], [2.359, 2.279, 10.547], [10.027, 1.503, 4.972], [10.148, 4.481, 10.234], [10.14, 9.359, 3.307], [4.849, 9.665, 10.322], [4.674, 6.883, 2.058], [3.335, 7.867, 6.936], [5.394, 3.652, 0.64], [7.954, 5.362, 8.039], [4.081, 2.512, 3.433], [7.465, 3.305, 5.493], [4.596, 5.046, 5.521], [3.418, 10.161, 4.26], [9.109, 6.108, 4.493], [5.953, 8.042, 4.911]], "O": [[4.349, 1.315, 7.922], [3.525, 3.486, 1.659], [9.326, 6.185, 9.342], [1.761, 9.183, 3.321], [2.726, 6.459, 2.593], [1.546, 2.037, 8.762], [0.556, 5.53, 4.246], [5.904, 7.667, 0.282], [10.562, 3.111, 3.943], [0.535, 6.186, 0.522], [7.977, 1.658, 4.304], [1.122, 0.962, 0.942], [3.128, 6.3, 8.389], [2.749, 6.085, 5.713], [3.371, 0.389, 10.504], [6.532, 1.982, 6.796], [7.006, 7.173, 8.391], [8.175, 9.552, 2.956], [4.167, 5.723, 0.361], [8.755, 0.396, 8.473], [5.181, 6.148, 3.993], [6.43, 10.241, 9.126], [8.362, 1.303, 1.606], [5.558, 3.378, 4.62], [1.883, 4.409, 9.634], [8.505, 8.846, 10.265], [10.541, 8.811, 1.416], [8.723, 5.036, 6.153], [4.346, 8.461, 8.75], [7.747, 7.356, 5.083], [7.998, 4.541, 3.67], [9.717, 8.462, 7.759], [3.728, 8.184, 4.692], [5.772, 2.261, 2.175], [6.307, 4.503, 6.815], [8.439, 6.647, 2.285], [1.519, 8.788, 9.948], [6.564, 2.379, 9.942], [3.479, 9.88, 6.479], [3.681, 4.017, 7.363], [1.067, 2.113, 6.1], [9.143, 3.82, 8.573], [6.296, 5.218, 1.68], [8.751, 4.247, 1.124], [5.084, 6.892, 6.542], [6.572, 9.319, 6.516], [6.45, 10.24, 1.061], [0.931, 3.559, 1.077], [9.067, 2.386, 6.501], [3.628, 1.398, 5.203], [6.043, 8.135, 2.83], [10.55, 0.699, 3.203], [1.107, 4.682, 7.22], [6.188, 4.809, 9.303], [4.126, 3.06, 9.808], [9.677, 2.126, 10.193], [10.355, 7.7, 4.302], [5.529, 10.274, 4.295], [1.371, 8.236, 6.306], [3.784, 8.683, 1.306], [0.764, 10.558, 7.576], [3.333, 0.771, 2.667], [10.056, 9.986, 5.451], [3.063, 3.961, 4.408]], "Sc": [[2.516, 1.081, 7.159], [10.229, 2.133, 1.812], [5.394, 0.405, 6.457], [2.219, 5.203, 1.073]], "Si": [[2.426, 4.824, 8.137], [7.847, 5.108, 2.142], [0.187, 9.274, 6.781]]}}, "run_times": ["melt and quench on the learned potential PET-MAD-S 1.6 (with VASP's single points, to correct its pressure), 6 runs (97 to 102 atoms): 3,056 to 6,252 s each on 4 vCPUs (AMD EPYC, Intel Xeon).", "r²SCAN+rVV10 relaxation in VASP, 6 runs (97 to 102 atoms): 301 to 1,047 s each on 16 vCPUs (AMD EPYC, Intel Xeon).", "r²SCAN response to a field in VASP, 4 runs (100 to 102 atoms): 846 to 1,873 s each on 16 vCPUs (AMD EPYC, Intel Xeon).", "r²SCAN+rVV10 force constants in VASP, 4 runs (100 to 102 atoms): 573 to 1,486 s each on 16 vCPUs (AMD EPYC, Intel Xeon).", "r²SCAN+rVV10 elastic constants in VASP, 6 runs (97 to 102 atoms): 1,252 to 2,241 s each on 16 vCPUs (AMD EPYC, Intel Xeon).", "HSE06 levels in VASP, 4 runs (100 to 102 atoms): 196 to 419 s each on 16 vCPUs (AMD EPYC, Intel Xeon).", "r²SCAN optical spectrum in VASP, 4 runs (100 to 102 atoms): 742 to 1,083 s each on 16 vCPUs (AMD EPYC)."]}